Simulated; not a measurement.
{"formula": "FeNi6Cu", "space_group": "P-6m2", "property": "orbital make-up of the electronic states", "method": {"name": "r²SCAN, with Löwdin's projections of the states", "program": "our DFT code", "known_error": "In our tests on 61 crystals, our DFT code and VASP agreed within 0.05 eV on a centre and 1 point on a share nine times in ten, but another choice of orbitals often changes a share by 10 to 60% of itself, and typically moves a centre by 0.1 eV, or by 0.3 for an early metal's d and 0.7 for a metal's p."}, "notes": ["Our DFT code projects the states on free atoms' orbitals, made orthogonal by Löwdin's method, and our own script averages over energy, so counts and shares are approximate.", "A shell's centre is the mean energy of the middle 80% of its filled states, over all its element's atoms, and its marks are the means around their 10% and 90% points. Its count includes its share of the bonds, so a formally empty shell has one too.", "Energies are from the Fermi level, and states are counted down to −12 eV. A shell may have gaps between its marks, so its centre is a mean and needn't be a level. Weight in a distant band can pull a mark far out, and the centre too.", "Densities of states are of both spins, and are converged to about 5%, except beside narrow peaks and in dips. Those at the Fermi level are averaged over about 0.1 eV, so beside a steep edge they take in its tail.", "The rest of the states lies in shells that aren't named, such as most elements' outer s, or in no orbital, as between the atoms. Most metals' empty p shells aren't projected on, so their neighbours' counts and shares take in part of that weight.", "The remaining notes are on the crystal's structure and ground state.", "r²SCAN puts the magnetic metals Cr, Fe and Co too low in energy beside many of their compounds, so one that has been made can seem unstable, most of all where that element is among its competing phases.", "r²SCAN can give a metal moments that are too large, or that the real one lacks, and can choose the wrong order."], "caution": "The crystal's structure or ground state is in some doubt; see the notes after the results.", "values": {"filled_shells": {"Fe 3d": {"electrons_per_atom": 6.6, "centre_eV": -3.6, "lower_mark_eV": -5.3, "upper_mark_eV": -1.2}, "Ni 3d": {"electrons_per_atom": 8.8, "centre_eV": -2.27, "lower_mark_eV": -4.3, "upper_mark_eV": -0.8}, "Cu 3d": {"electrons_per_atom": 9.7, "centre_eV": -3.02, "lower_mark_eV": -4.5, "upper_mark_eV": -1.2}}, "states_at_the_fermi_level_per_eV_per_atom": 0.63, "mean_states_per_eV_per_atom_in_ranges_from_the_fermi_level": {"−1.5 to 0 eV": 1.7, "−0.3 to 0 eV": 0.79, "0 to 0.3 eV": 0.83, "0 to 1.5 eV": 0.75}, "shares_at_the_fermi_level_percent": {"Ni 3d": 76, "Fe 3d": 4, "Cu 3d": 3, "the rest": 16}, "states_at_the_fermi_level_per_eV_per_atom_of_its_element": {"Fe 3d": 0.22, "Ni 3d": 0.64, "Cu 3d": 0.18}}, "structure": {"cell": {"a": 4.973, "c": 4.034}, "sites": [["Fe", "1a", 0, 0, 0], ["Ni", "3j", 0.5004, 0.4996, 0], ["Ni", "3k", 0.831, 0.169, 0.5], ["Cu", "1d", "1/3", "2/3", 0.5]], "relaxed_in": "r²SCAN", "starting_structure": "a calculated one from the Alexandria database"}, "ground_state": {"method": "r²SCAN", "program": "our DFT code", "energy_above_hull_meV_per_atom": 54, "magnetic_order": "ferromagnetic"}, "notes_on_the_results": {"notes": ["Within 1.5 eV of the Fermi level the density of states, per eV and atom and averaged over about 0.1 eV, is highest (3.32) at −1.20 eV. Within 1.5 eV of the Fermi level it is lowest (0.48) at the upper end of that range.", "The remaining notes are on the crystal's structure and ground state.", "Another structure of this formula, one from Alexandria in space group P4/mmm, lies 30 meV per atom below the crystal."]}, "run_times": {"this_property": ["Our DFT code, r²SCAN single point with density of states (8 atoms, 576 k-points, 3,600-point k-mesh for the density of states, spin-polarised): 65 s on 16 vCPUs (Intel Xeon)."]}}